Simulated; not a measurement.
{"material": "amorphous SiO₂/largely crystalline HfO₂ with an oxide layer of 50% P and 50% Tc", "family": "dipole layers between amorphous silica and largely crystalline hafnia", "design": {"dopant": "P", "codopant": "Tc", "share": 50}, "added_cations_1e14_per_cm2": {"P": 3.63, "Tc": 3.63}, "method": "Learned potentials made this structure. NEP89 quenched the two films, and PET-MAD relaxed them, and then, with every mass set to 25 u, melted the middle of the stack at 5000 K, held it at 3200 K for 4.5 ps, cooled it to 1400 K in 9 ps and then to 100 K, and relaxed it. r²SCAN at 500 eV (PAW, Γ point, dipole correction) then relaxed it for up to 12 steps, towards 0.12 eV/Å. Atoms tagged 0 stayed where the potentials put them, and those tagged 2 moved as one body. The undoped stacks' and crystalline oxides' values were calculated beforehand in the DFT code, with the same PAW files. A threshold shift is the vacuum step of a blank, which is the same stack with a layer of HfO₂, less this stack's. In trials with P alone, no chain of bonds joined the silica to the hafnia in 3 of 16 cells. The shift of such a cell is that of two separate faces with the oxide between them, and not of a bonded gate stack. In trials with Tc alone, no chain of bonds joined the silica to the hafnia in 8 of 11 cells. The shift of such a cell is that of two separate faces with the oxide between them, and not of a bonded gate stack.", "check_against_measurements": "This method missed its check: for six elements, differences between mean shifts were 0.32 V off, where 0.25 was allowed and predicting no change gives 0.44. That supports a large change's direction, and not its size. The other quantities are unchecked. No measured shift was compared for P. No measured shift was compared for Tc.", "limits": "There is no silicon channel, gate metal or fixed charge, and the layer was put at the interface by hand. The potentials have no explicit long-range electrostatics. PET-MAD's energies favour large dipoles more than r²SCAN's do, so it probably exaggerates differences between layers. The slab's free faces can set its gap. The melt's height is fixed by an assumed volume for each oxide, which the added thickness mostly repeats.", "note": "This is one small glass. Its step scatters from glass to glass by 0.6 to 1.2 V, depending on the layer, so only the mean of many is a prediction. A state's shares are as the DFT code divides it among the atoms, and another division would give other shares.", "zero_of_the_shifts": "The blank only adds HfO₂ to HfO₂, which should shift nothing, yet its vacuum step lies 0.26 ± 0.05 V from that of the stack with no layer, for an unknown cause. So the zero of these shifts is unsure by about that much, and those from the blank were mostly more negative than the measured ones.", "r2SCAN": {"vacuum_step_hafnia_less_silica_eV": -2.767, "slab_gap_eV": 0.819, "highest_filled_state_shares": {"Si": 0.03, "O": 0.96, "Hf": 0.0, "Tc": 0.0, "P": 0.0}, "lowest_empty_state_shares": {"Si": 0.0, "O": 0.46, "Hf": 0.04, "Tc": 0.5, "P": 0.0}, "threshold_shift_V": 0.988, "largest_force_left_eV_per_angstrom": 0.315, "dopants": {"P": {"effective_coordination_number": 3.66, "oxygen_bond_angstrom": 1.523, "share_of_its_oxygens_on_Si": 0.0, "share_of_its_oxygens_on_Hf": 0.67}, "Tc": {"effective_coordination_number": 3.88, "oxygen_bond_angstrom": 1.732, "share_of_its_oxygens_on_Si": 0.0, "share_of_its_oxygens_on_Hf": 0.47}}, "Si_O_Si_bridges": 48, "oxygens_on_one_Si": 0, "O_O_bonds": 0}, "structure_from_the_learned_potentials": {"cell_angstrom": [10.5, 10.5, 32.0], "elements": "Si O O Si O O O O O O O O O O Si O O O O Si O Si O Si O O O Si O O Si O Si Si O O O O O Si O O Si Si Si Si Si O O O O O O Si Si O O O Si Si Si Si O O O O O O Si Si O O O O O Hf O O Hf Hf O O O Hf Hf O Hf O Hf O O Hf O O O O O O O O O O Hf Hf O Hf O Hf Hf Hf O O Hf O O O O O O O O Hf O O O O O O Hf O O Hf O Hf Hf O Hf O Hf Hf Hf O O O O O Tc O O O O O O O P O O O O P P O O O O O Tc O O O Tc O O Tc P O", "tags": "01100000110010110111111101010010011001101110101111100110110000110000011012222112121222122211122222122121112111112111221112112121122211112221212211111111111111111111111111111111", "positions_angstrom": [[5.218, 5.362, 8.256], [1.191, 6.006, 11.834], [8.068, 3.866, 9.52], [4.324, 3.213, 6.367], [1.137, 1.319, 6.183], [6.629, 0.207, 6.385], [0.399, 10.289, 8.337], [4.559, 6.758, 7.697], [2.518, 4.419, 10.126], [2.667, 0.974, 12.88], [2.836, 3.386, 5.725], [2.194, 7.564, 6.913], [0.836, 8.068, 10.155], [7.838, 1.337, 8.502], [1.548, 3.225, 9.601], [9.496, 6.083, 10.308], [4.456, 1.588, 6.496], [9.106, 9.303, 10.111], [5.924, 6.894, 12.106], [9.206, 1.539, 12.342], [5.402, 5.445, 9.866], [4.473, 9.771, 9.663], [3.882, 0.29, 10.748], [6.377, 2.581, 12.159], [0.028, 6.51, 5.764], [9.361, 10.447, 12.565], [10.154, 7.907, 7.918], [0.102, 6.967, 11.138], [5.563, 3.87, 5.491], [4.366, 4.037, 7.79], [1.662, 2.127, 12.284], [4.326, 9.26, 6.544], [7.028, 4.199, 6.193], [9.384, 4.792, 9.346], [9.749, 7.843, 12.201], [3.38, 8.829, 8.909], [7.637, 2.713, 6.401], [5.505, 8.751, 10.358], [5.183, 1.647, 12.751], [1.472, 2.885, 6.461], [3.793, 5.622, 12.013], [7.339, 9.028, 12.164], [5.844, 8.508, 11.931], [0.607, 7.782, 6.595], [2.399, 4.933, 11.674], [0.201, 0.11, 6.716], [8.881, 9.147, 11.752], [6.013, 4.176, 12.163], [0.138, 2.115, 12.844], [7.823, 2.263, 12.871], [4.783, 9.483, 12.761], [1.792, 2.91, 8.053], [9.182, 0.542, 6.404], [5.328, 5.508, 11.508], [7.901, 2.266, 9.804], [9.522, 5.233, 7.814], [6.504, 2.121, 10.6], [1.673, 1.993, 10.643], [10.381, 8.952, 9.15], [7.81, 1.194, 6.901], [5.103, 0.162, 6.937], [3.623, 8.076, 7.483], [0.07, 3.806, 9.747], [9.112, 1.736, 10.721], [5.194, 0.178, 8.545], [0.514, 9.245, 5.88], [6.644, 5.122, 7.488], [0.252, 3.848, 5.988], [9.777, 5.136, 6.227], [4.137, 0.452, 12.347], [2.201, 3.632, 12.624], [8.309, 4.967, 5.505], [4.094, 3.958, 18.798], [5.457, 8.475, 24.684], [5.458, 5.756, 24.5], [1.96, 7.011, 26.082], [1.96, 5.757, 24.5], [9.081, 10.028, 20.765], [9.087, 5.648, 22.266], [5.455, 1.755, 26.073], [3.753, 4.632, 22.779], [3.705, 0.462, 26.438], [5.754, 7.869, 15.137], [7.206, 9.593, 24.97], [0.208, 4.348, 24.988], [1.954, 3.23, 24.691], [5.835, 6.689, 19.294], [7.204, 2.902, 26.508], [8.954, 1.755, 26.076], [8.957, 3.234, 24.695], [1.396, 9.94, 20.592], [3.72, 3.74, 20.899], [7.61, 2.103, 22.116], [7.206, 8.157, 26.504], [1.95, 0.507, 24.487], [8.961, 5.761, 24.506], [8.954, 0.508, 24.487], [1.959, 8.477, 24.684], [8.94, 7.072, 20.845], [0.205, 2.902, 26.509], [5.455, 0.504, 24.486], [6.257, 0.558, 20.675], [3.707, 4.345, 24.98], [1.893, 0.479, 22.302], [0.267, 4.455, 22.819], [5.315, 6.122, 22.453], [3.709, 8.159, 26.503], [1.994, 6.107, 22.425], [10.392, 8.437, 21.21], [0.503, 3.227, 21.038], [7.483, 5.559, 18.833], [1.965, 4.784, 20.875], [5.458, 7.009, 26.083], [3.818, 0.042, 15.454], [5.86, 7.751, 21.232], [6.866, 5.5, 15.459], [7.204, 0.461, 26.443], [3.71, 5.714, 26.455], [7.246, 9.77, 22.862], [8.882, 1.454, 15.456], [4.278, 4.108, 16.039], [3.708, 9.594, 24.966], [7.189, 5.186, 22.773], [2.457, 2.2, 21.442], [7.208, 5.714, 26.46], [0.152, 9.734, 22.853], [8.958, 8.48, 24.692], [9.662, 2.038, 19.759], [8.895, 0.597, 22.438], [5.458, 3.229, 24.688], [0.215, 5.714, 26.463], [1.954, 1.755, 26.075], [0.116, 1.706, 22.32], [5.476, 9.619, 21.88], [9.693, 0.212, 18.935], [3.615, 7.21, 22.582], [0.209, 9.595, 24.968], [0.202, 0.46, 26.443], [8.96, 7.012, 26.088], [8.533, 3.76, 18.831], [7.207, 4.348, 24.985], [2.179, 9.076, 18.131], [3.705, 2.903, 26.504], [0.212, 8.158, 26.502], [9.314, 4.333, 20.724], [1.643, 7.474, 20.595], [2.752, 8.596, 19.614], [6.471, 0.96, 15.988], [10.014, 8.534, 18.923], [5.208, 2.561, 21.602], [3.996, 9.651, 20.209], [5.124, 9.496, 17.646], [0.196, 7.037, 22.663], [9.852, 5.724, 18.571], [6.516, 2.05, 21.024], [3.804, 7.241, 19.232], [10.105, 3.334, 17.475], [7.324, 8.025, 18.955], [2.395, 5.5, 17.333], [6.075, 6.648, 15.881], [7.9, 1.489, 16.532], [3.685, 10.029, 22.778], [6.949, 2.855, 19.822], [8.205, 0.442, 17.707], [4.209, 1.587, 17.67], [5.181, 5.271, 20.64], [3.196, 4.04, 17.298], [0.662, 1.004, 17.761], [7.573, 2.8, 17.266], [1.922, 2.821, 16.623], [4.882, 0.363, 16.696], [8.731, 7.355, 16.835], [1.543, 3.046, 19.03], [8.863, 7.147, 18.491], [0.848, 2.524, 17.757], [5.45, 6.564, 17.285]]}, "structure_after_r2SCAN": {"cell_angstrom": [10.5, 10.5, 32.0], "elements": "Si O O Si O O O O O O O O O O Si O O O O Si O Si O Si O O O Si O O Si O Si Si O O O O O Si O O Si Si Si Si Si O O O O O O Si Si O O O Si Si Si Si O O O O O O Si Si O O O O O Hf O O Hf Hf O O O Hf Hf O Hf O Hf O O Hf O O O O O O O O O O Hf Hf O Hf O Hf Hf Hf O O Hf O O O O O O O O Hf O O O O O O Hf O O Hf O Hf Hf O Hf O Hf Hf Hf O O O O O Tc O O O O O O O P O O O O P P O O O O O Tc O O O Tc O O Tc P O", "tags": "01100000110010110111111101010010011001101110101111100110110000110000011012222112121222122211122222122121112111112111221112112121122211112221212211111111111111111111111111111111", "positions_angstrom": [[5.218, 5.362, 8.256], [1.198, 6.012, 11.84], [8.076, 3.865, 9.533], [4.324, 3.213, 6.367], [1.137, 1.319, 6.183], [6.629, 0.207, 6.385], [0.399, 10.289, 8.337], [4.559, 6.758, 7.697], [2.524, 4.432, 10.121], [2.697, 0.983, 12.886], [2.836, 3.386, 5.725], [2.194, 7.564, 6.913], [0.837, 8.075, 10.163], [7.838, 1.337, 8.502], [1.557, 3.234, 9.594], [9.503, 6.084, 10.307], [4.456, 1.588, 6.496], [9.102, 9.298, 10.109], [5.924, 6.895, 12.116], [9.228, 1.537, 12.334], [5.407, 5.445, 9.871], [4.477, 9.768, 9.649], [3.901, 0.29, 10.746], [6.39, 2.58, 12.156], [0.028, 6.51, 5.764], [9.374, 10.444, 12.558], [10.154, 7.907, 7.918], [0.103, 6.967, 11.136], [5.563, 3.87, 5.491], [4.366, 4.037, 7.79], [1.688, 2.13, 12.268], [4.326, 9.26, 6.544], [7.028, 4.199, 6.193], [9.392, 4.789, 9.344], [9.749, 7.84, 12.209], [3.38, 8.829, 8.909], [7.637, 2.713, 6.401], [5.515, 8.745, 10.339], [5.212, 1.628, 12.766], [1.472, 2.885, 6.461], [3.8, 5.627, 12.02], [7.346, 9.033, 12.152], [5.859, 8.505, 11.901], [0.607, 7.782, 6.595], [2.404, 4.94, 11.666], [0.201, 0.11, 6.716], [8.889, 9.145, 11.743], [6.008, 4.17, 12.168], [0.166, 2.112, 12.824], [7.841, 2.264, 12.876], [4.796, 9.472, 12.745], [1.792, 2.91, 8.053], [9.182, 0.542, 6.404], [5.33, 5.505, 11.504], [7.907, 2.264, 9.8], [9.522, 5.233, 7.814], [6.514, 2.112, 10.607], [1.707, 1.998, 10.635], [10.381, 8.952, 9.15], [7.81, 1.194, 6.901], [5.103, 0.162, 6.937], [3.623, 8.076, 7.483], [0.079, 3.807, 9.759], [9.118, 1.733, 10.722], [5.194, 0.178, 8.545], [0.514, 9.245, 5.88], [6.644, 5.122, 7.488], [0.252, 3.848, 5.988], [9.777, 5.136, 6.227], [4.157, 0.45, 12.335], [2.218, 3.637, 12.62], [8.309, 4.967, 5.505], [4.679, 3.571, 18.594], [6.001, 8.319, 24.43], [6.002, 5.6, 24.245], [2.504, 6.854, 25.827], [2.503, 5.6, 24.245], [9.635, 9.843, 20.511], [9.63, 5.465, 21.992], [5.999, 1.599, 25.819], [4.294, 4.475, 22.533], [4.249, 0.306, 26.183], [6.387, 8.127, 15.17], [7.75, 9.436, 24.716], [0.751, 4.191, 24.733], [2.498, 3.074, 24.437], [6.392, 6.551, 19.037], [7.747, 2.746, 26.253], [9.498, 1.599, 25.821], [9.5, 3.077, 24.44], [1.991, 9.718, 20.385], [4.283, 3.547, 20.662], [8.182, 1.948, 21.91], [7.75, 8.0, 26.249], [2.494, 0.35, 24.232], [9.505, 5.605, 24.252], [9.497, 0.352, 24.232], [2.503, 8.321, 24.429], [9.475, 6.89, 20.588], [0.748, 2.745, 26.254], [5.999, 0.348, 24.231], [6.803, 0.428, 20.466], [4.25, 4.189, 24.726], [2.434, 0.309, 22.063], [0.825, 4.28, 22.549], [5.851, 5.958, 22.189], [4.252, 8.002, 26.248], [2.529, 5.918, 22.158], [10.929, 8.242, 20.951], [1.054, 3.042, 20.757], [8.007, 5.407, 18.565], [2.527, 4.581, 20.601], [6.002, 6.852, 25.828], [4.219, -0.445, 15.373], [6.403, 7.604, 20.99], [7.066, 5.579, 14.949], [7.747, 0.304, 26.188], [4.254, 5.557, 26.2], [7.802, 9.603, 22.611], [9.219, 1.282, 15.232], [4.915, 3.54, 15.84], [4.252, 9.437, 24.712], [7.731, 5.03, 22.502], [3.013, 2.003, 21.164], [7.752, 5.557, 26.206], [0.684, 9.565, 22.601], [9.502, 8.323, 24.438], [10.158, 1.847, 19.496], [9.45, 0.417, 22.183], [6.001, 3.073, 24.434], [0.759, 5.558, 26.209], [2.497, 1.599, 25.82], [0.667, 1.532, 22.041], [6.026, 9.473, 21.655], [10.106, 0.035, 18.651], [4.138, 7.041, 22.308], [0.752, 9.439, 24.714], [0.746, 0.304, 26.189], [9.504, 6.856, 25.834], [9.048, 3.607, 18.568], [7.75, 4.191, 24.731], [2.738, 8.932, 17.922], [4.248, 2.746, 26.249], [0.756, 8.002, 26.248], [9.878, 4.158, 20.446], [2.156, 7.261, 20.31], [3.303, 8.424, 19.4], [6.805, 0.819, 15.813], [10.549, 8.363, 18.642], [5.776, 2.419, 21.439], [4.553, 9.484, 19.978], [5.678, 9.299, 17.604], [0.737, 6.862, 22.413], [10.372, 5.542, 18.278], [7.074, 1.915, 20.835], [4.325, 7.068, 19.009], [10.578, 3.119, 17.202], [7.878, 7.881, 18.685], [3.127, 5.104, 17.023], [6.511, 6.74, 15.635], [8.257, 1.337, 16.323], [4.228, 9.871, 22.533], [7.495, 2.735, 19.641], [8.576, 0.293, 17.494], [4.544, 1.274, 17.45], [5.7, 5.124, 20.368], [3.803, 3.587, 17.065], [1.091, 0.775, 17.487], [7.984, 2.657, 17.058], [2.38, 2.558, 16.313], [5.306, 0.041, 16.534], [9.239, 7.172, 16.555], [2.057, 2.81, 18.705], [9.402, 6.983, 18.201], [1.316, 2.291, 17.448], [5.95, 6.465, 17.045]]}, "run_times": ["melt and quench of 2 cells with the learned potential PET-MAD, 64 runs (176 atoms): 3,109 to 8,227 s each on 4 vCPUs (AMD EPYC, Intel Xeon).", "r²SCAN relaxation, 126 runs (176 atoms): 161 to 2,006 s each on 16 vCPUs (AMD EPYC, Intel Xeon).", "HSE06 single point, 3 runs (176 atoms): 823 to 1,023 s each on 16 vCPUs (AMD EPYC)."]}